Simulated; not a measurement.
{"formula": "Cs2CoAuI6", "space_group": "Fmmm", "property": "Bader charges", "method": {"name": "r²SCAN+U+rVV10 (U = 2.3 eV on Co), with Bader's analysis of the density", "program": "our DFT code", "known_error": "In our tests on over 100 crystals, our DFT code's and VASP's mean charges of an element differed by 0.01 e in the median, and by about 0.3 e at most, in perchlorates, where our DFT code's match a calculation with all the electrons."}, "notes": ["Sites are numbered by element in the order of the structure's list, and are given only where an element's atoms differ by 0.05 e or more.", "A Bader charge is not an oxidation state: in a salt it's usually smaller, and in an alloy it also counts how the atoms share the space.", "Our own script averages the atoms' charges, and gives any maximum of the density on a bond between two like atoms of a non-metal or metalloid to those atoms.", "The values leave out spin–orbit coupling.", "The remaining notes are on the crystal's structure and ground state.", "In our tests on five chlorides and bromides, the gap in r²SCAN with a U was up to 1.5 eV too narrow.", "r²SCAN+U+rVV10 can choose the wrong magnetic order, or give one to a crystal that really has none.", "With a U, an order of the d orbitals can distort a crystal far more than it really does."], "caution": "The crystal's structure or ground state is in some doubt; see the notes after the results.", "structure": {"cell": {"a": 11.3, "b": 11.66, "c": 11.88}, "sites": [["Cs", "8f", 0.25, 0.25, 0.25], ["Co", "4a", 0, 0, 0], ["Au", "4b", 0, 0, 0.5], ["I", "8g", 0.247, 0, 0], ["I", "8h", 0, 0.2715, 0], ["I", "8i", 0, 0, 0.2187]], "relaxed_in": "r²SCAN+U+rVV10 (U = 2.3 eV on Co)", "starting_structure": "a calculated one from the Alexandria database"}, "values": {"mean_charges_e": {"Cs": 0.84, "Co": 0.79, "Au": 0.13, "I": -0.43}, "charges_of_unlike_sites_e": {"I1": -0.41, "I2": -0.38, "I3": -0.51}, "mean_basin_volumes_Å3": {"Cs": 40.5, "Co": 14.1, "Au": 23.0, "I": 45.5}}, "ground_state": {"method": "r²SCAN+U+rVV10", "program": "our DFT code", "energy_above_hull_meV_per_atom": 74, "magnetic_order": "antiferromagnetic", "kind_of_order_is_decided_in_this_method": false}, "notes_on_the_results": {"notes": ["The remaining notes are on the crystal's structure and ground state.", "The crystal's relaxation began in space group I4/mmm with 10 atoms in the primitive cell, and didn't keep that symmetry.", "The magnetic order is undecided, since the orders that were compared may have ended in different structures or states.", "Against the structure on which the magnetic orders were first compared, the lowest one's relaxation strains the crystal by up to 2.9% and shifts atoms by up to 0.21 Å.", "The ground state's band edges weren't searched for again with spin–orbit coupling, so its gap with that may be too wide."]}, "run_times": {"this_property": ["Our DFT code, r²SCAN+U+rVV10 single point with Bader charges (20 atoms, 108 k-points, spin-polarised): 1.9 min on 16 vCPUs (Intel Xeon)."]}}